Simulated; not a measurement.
{"material": "LaIr₂ on Si(111)", "family": "metallic compounds on silicon and germanium", "design": {"semiconductor": "Si", "face": "(111)", "contact": "LaIr2"}, "name": "LaIr₂ on Si(111)", "semiconductor": "Si", "semiconductor_face": "(111)", "contact": "LaIr2", "contact_structure": "relaxed from COD 2310884", "contact_space_group": "Fd-3m", "spin": "none, so any magnetic order is left out", "terminating_element": null, "segregated_element": null, "method": "Periodic cells of alternating semiconductor and contact, each with two interfaces and its own orientation of the contact, which takes the strain. The learned potential PET-MAD chose each cell's endings and arrangement. Our DFT code then relaxed all but the semiconductor's middle in r²SCAN (PAW, 480 eV). A barrier joins r²SCAN's Fermi level to the bulk's HSE06 band edges through the electrostatic potential in that middle, with spin–orbit coupling in the valence edge. It and the interface energy are means of the cell's two interfaces. The interface energy is against the bulk semiconductor and the strained contact, whose strain energy is the learned potential's, at the chemical potentials given, which are in the middle of any range that is left free, and against the pure element for any added atoms. That with no reservoir has each cell at the potentials that favour it least, of those that the two crystals allow. A relaxation has settled once its forces are under 0.12 eV/Å and the next step promises under 0.03 eV, or once they are under 0.35 eV/Å and two steps have gained under 0.03 eV.", "check_against_measurements": {"summary": "This method failed its comparison with measurements on such contacts. Against published barriers of 12 compound contacts on Si and Ge, half of them sputtered nitrides and most with one reading, it was 0.30 eV off (root mean square). The difference between two contacts was 0.36 eV off, which is worse than the 0.26 eV of predicting none, and had the right sign in only 7 of 18 pairs that differ by 0.2 eV or more. Three of the nitrides, including the worst miss, had an amorphous layer at the interface, which the calculation lacks, but it fails without them too. SiGe and interface energies are unchecked. So these values are this method's, and aren't known to be a real contact's.", "properties": {}}, "notes": ["every interface is clean and at 0 K; the search lets the outer 3 to 4 Å of each crystal mix, which for a reactive metal can take up most or all of the contact, as that may be only 11 Å thick", "the search is short and can miss the lowest arrangement, and the barriers have no image lowering or band bending", "the k-mesh is shifted to leave out the zone's centre, so states at a band's very edge aren't sampled; a negative barrier means that the Fermi level lies in the band, and its size is rough", "VASP supplied the band edges' small steps from the k-mesh to the true extrema, and the spin–orbit shift"], "caution": "Some of these results are doubtful; see the notes after them.", "electron_barrier_eV": 0.64, "hole_barrier_eV": 0.48, "hse06_band_gap_eV": 1.12, "interface_energy_J_per_m2": -0.46, "interface_energy_with_no_reservoir_J_per_m2": -0.09, "values_are": "means over the cells", "cells_without_a_result": 0, "barrier_standard_error_eV": 0.17, "barrier_standard_error_is": "from the difference between a cell's two interfaces", "chemical_potentials_against_the_elements_eV": {"Si": 0.0, "La": -1.18, "Ir": -0.59}, "cells": [{"contact_face": "(111)", "contact_strains_percent": [5.9, 5.9], "area_angstrom2": 115.3, "formula": "Ir61La26Si137", "electron_barrier_eV": 0.64, "hole_barrier_eV": 0.48, "interface_energy_J_per_m2": -0.46, "rough_electron_barriers_at_the_semiconductors_upper_and_lower_faces_from_the_field_in_its_middle_eV": [0.81, 0.46], "depth_of_the_deepest_atom_whose_bonding_differs_from_the_bulks_angstrom": 3.9, "k_mesh": [4, 4, 1], "largest_force_eV_per_angstrom": 0.106, "relaxation_settled": true, "thickest_mixed_layer_angstrom": 3.0, "contact_atoms": 87, "contact_atoms_over_3.6_angstrom_from_the_semiconductors": 39, "structure_from_the_learned_potential": {"lattice_angstrom": [[11.539, 0.0, 0.0], [-5.77, 9.993, 0.0], [7.203, -3.444, 37.798]], "species": ["La", "La", "La", "La", "Ir", "Ir", "Ir", "Ir", "La", "La", "La", "La", "Si", "Si", "Si", "Ir", "Si", "Ir", "Si", "Ir", "Si", "Ir", "Ir", "Ir", "Ir", "Ir", "Si", "Si", "Ir", "Ir", "Si", "Si", "Si", "Si", "Si", "Ir", "Si", "La", "La", "Ir", "Si", "Si", "Si", "Si", "Si", "Si", "Si", "Si", "Si", "Si", "Si", "Si", "Si", "Si", "Si", "Si", "Si", "Si", "Si", "Si", "Si", "Si", "Si", "Si", "Si", "Si", "Si", "Si", "Si", "Si", "Si", "Si", "Si", "Si", "Si", "Si", "Si", "Si", "Si", "Si", "Si", "Si", "Si", "Si", "Si", "Si", "Si", "Si", "Si", "Si", "Si", "Si", "Si", "Si", "Si", "Si", "Si", "Si", "Si", "Si", "Si", "Si", "Si", "Si", "Si", "Si", "Si", "Si", "Si", "Si", "Si", "Si", "Si", "Si", "Si", "Si", "Si", "Si", "Si", "Si", "Si", "Si", "Si", "Si", "Si", "Si", "Si", "Si", "Si", "Si", "Si", "Si", "Si", "Si", "Si", "Si", "Si", "Si", "Si", "Si", "Si", "Si", "Si", "Si", "Si", "Si", "Si", "Si", "Ir", "Si", "Si", "Ir", "Si", "Si", "Si", "Si", "Ir", "Ir", "Ir", "Ir", "Si", "Si", "Si", "Si", "Ir", "Si", "Ir", "Ir", "Ir", "Si", "Ir", "Ir", "Si", "Si", "Si", "Ir", "La", "La", "La", "La", "Ir", "Ir", "Ir", "Ir", "La", "La", "La", "La", "Ir", "Ir", "Ir", "Ir", "Ir", "Ir", "Ir", "Ir", "Ir", "Ir", "Ir", "Ir", "La", "La", "La", "La", "Ir", "Ir", "Ir", "Ir", "La", "La", "La", "La", "Ir", "Ir", "Ir", "Ir", "Ir", "Ir", "Ir", "Ir", "Ir", "Ir", "Ir", "Ir"], "cartesian_positions_angstrom": [[9.564, 2.89, -15.498], [1.129, 7.818, -15.558], [3.871, 2.859, -15.465], [6.564, 7.69, -15.339], [1.046, 1.204, -14.763], [-1.95, 6.269, -14.74], [6.631, 1.248, -14.626], [3.722, 5.74, -14.632], [-1.863, 9.567, -14.786], [0.727, 4.523, -14.008], [3.686, 9.772, -13.895], [6.825, 4.508, -13.829], [-0.614, 7.238, -13.058], [-4.432, 9.621, -13.097], [2.266, 2.053, -12.849], [1.841, 7.147, -12.758], [4.308, 6.89, -12.762], [0.667, 9.468, -12.626], [3.891, 4.213, -12.639], [4.644, 1.87, -12.497], [9.517, 2.773, -12.507], [-2.873, 7.921, -12.342], [7.365, 1.955, -12.076], [-0.076, 1.442, -12.02], [-1.96, 5.216, -12.082], [5.913, 8.244, -11.73], [-1.351, 9.561, -11.64], [2.663, 5.623, -11.072], [1.777, 3.509, -10.932], [5.21, 5.598, -10.979], [5.69, 3.251, -10.809], [2.139, 9.897, -10.757], [-0.519, 3.649, -10.805], [7.562, 6.515, -10.76], [8.112, 3.887, -10.75], [3.43, 7.862, -10.53], [4.885, 9.826, -10.297], [2.127, 0.407, -10.219], [-0.125, 6.9, -10.15], [9.376, 1.903, -10.011], [4.414, 6.629, -8.676], [2.079, 3.402, -8.533], [5.848, 3.456, -8.381], [2.442, 8.166, -8.443], [7.858, 0.507, -8.383], [-3.515, 6.725, -8.341], [-1.692, 3.564, -8.238], [4.15, 0.029, -8.2], [-5.652, 9.982, -8.054], [3.924, 4.549, -7.551], [7.813, 4.527, -7.497], [9.861, 1.343, -7.458], [5.905, 1.311, -7.423], [0.33, 4.617, -7.441], [6.076, 7.754, -7.433], [2.109, 1.212, -7.419], [-1.572, 7.838, -7.392], [0.772, 7.05, -7.237], [7.693, 4.442, -5.104], [5.77, 7.773, -5.104], [9.616, 1.11, -5.104], [0.0, 4.442, -5.104], [-1.923, 7.773, -5.104], [1.923, 1.11, -5.104], [3.846, 4.442, -5.104], [1.923, 7.773, -5.104], [5.77, 1.11, -5.104], [-1.923, 5.552, -4.318], [-3.846, 8.883, -4.318], [0.0, 2.221, -4.318], [1.923, 5.552, -4.318], [0.0, 8.883, -4.318], [3.846, 2.221, -4.318], [5.77, 5.552, -4.318], [3.846, 8.883, -4.318], [7.693, 2.221, -4.318], [-1.923, 5.552, -1.963], [-3.846, 8.883, -1.963], [0.0, 2.221, -1.963], [1.923, 5.552, -1.963], [0.0, 8.883, -1.963], [3.846, 2.221, -1.963], [5.77, 5.552, -1.963], [3.846, 8.883, -1.963], [7.693, 2.221, -1.963], [0.0, 6.662, -1.178], [-1.923, 9.993, -1.178], [1.923, 3.331, -1.178], [3.846, 6.662, -1.178], [1.923, 9.993, -1.178], [5.77, 3.331, -1.178], [-3.846, 6.662, -1.178], [0.0, 0.0, -1.178], [-1.923, 3.331, -1.178], [0.0, 6.662, 1.178], [-1.923, 9.993, 1.178], [1.923, 3.331, 1.178], [3.846, 6.662, 1.178], [1.923, 9.993, 1.178], [5.77, 3.331, 1.178], [-3.846, 6.662, 1.178], [5.77, 9.993, 1.178], [-1.923, 3.331, 1.178], [1.923, 7.773, 1.963], [5.77, 1.11, 1.963], [3.846, 4.442, 1.963], [5.77, 7.773, 1.963], [9.616, 1.11, 1.963], [7.693, 4.442, 1.963], [-1.923, 7.773, 1.963], [1.923, 1.11, 1.963], [0.0, 4.442, 1.963], [1.923, 7.773, 4.318], [5.77, 1.11, 4.318], [3.846, 4.442, 4.318], [5.77, 7.773, 4.318], [9.616, 1.11, 4.318], [7.693, 4.442, 4.318], [-1.923, 7.773, 4.318], [1.923, 1.11, 4.318], [0.0, 4.442, 4.318], [3.846, 8.883, 5.104], [7.693, 2.221, 5.104], [5.77, 5.552, 5.104], [-3.846, 8.883, 5.104], [0.0, 2.221, 5.104], [-1.923, 5.552, 5.104], [0.0, 8.883, 5.104], [3.846, 2.221, 5.104], [1.923, 5.552, 5.104], [7.737, 2.196, 7.414], [-3.868, 8.9, 7.414], [-1.935, 5.58, 7.421], [3.842, 2.161, 7.436], [0.031, 2.228, 7.42], [0.018, 8.876, 7.484], [3.875, 8.943, 7.505], [1.889, 5.54, 7.609], [5.691, 5.493, 7.574], [-1.888, 3.36, 8.157], [7.654, 6.673, 8.173], [5.784, 3.196, 8.229], [-1.965, 9.952, 8.305], [3.822, 6.748, 8.347], [1.949, 3.245, 8.32], [7.685, 0.03, 8.38], [0.051, 0.065, 8.37], [-0.103, 6.663, 8.432], [6.353, 6.088, 10.093], [-0.356, 8.855, 10.312], [9.699, 0.86, 10.439], [-1.445, 3.365, 10.427], [5.845, 2.382, 10.484], [-4.128, 8.272, 10.488], [2.066, 2.185, 10.514], [4.007, 7.06, 10.709], [-2.435, 9.973, 10.681], [-1.101, 6.61, 10.702], [7.286, 0.257, 10.802], [0.48, 0.378, 10.8], [-3.054, 5.114, 10.781], [0.495, 4.961, 10.859], [8.102, 2.486, 11.31], [4.63, 4.781, 11.272], [3.969, 2.643, 11.87], [1.948, 7.854, 12.005], [2.454, 5.504, 12.019], [3.955, 9.048, 12.042], [6.755, 4.161, 12.203], [5.19, 0.547, 12.312], [0.795, 3.129, 12.391], [-3.709, 6.874, 12.421], [-1.853, 8.316, 12.483], [6.235, 8.673, 12.654], [-0.66, 1.242, 12.875], [9.5, 3.206, 13.073], [-0.59, 5.823, 13.852], [2.301, 0.945, 13.971], [5.043, 6.229, 14.038], [7.976, 0.884, 14.075], [-0.734, 9.286, 14.384], [2.161, 4.27, 14.454], [5.239, 9.562, 14.587], [7.932, 4.425, 14.646], [5.119, 2.796, 14.93], [2.192, 7.614, 15.103], [-3.464, 7.623, 15.285], [-0.578, 2.674, 15.548], [2.411, 2.651, 16.618], [-0.544, 7.634, 16.602], [7.904, 2.697, 16.647], [5.077, 7.72, 16.62], [3.709, 5.186, 16.541], [6.564, 0.174, 16.583], [-2.021, 5.257, 16.676], [0.894, 0.167, 16.732], [0.825, 5.235, 16.559], [3.737, 0.231, 16.6], [6.464, 5.233, 16.627], [9.363, 0.129, 16.68], [5.123, 2.695, 18.272], [2.225, 7.691, 18.336], [-0.647, 2.744, 18.679], [-3.45, 7.758, 18.445], [-0.611, 6.002, 18.856], [2.25, 1.048, 18.828], [5.145, 6.092, 18.771], [8.009, 1.069, 18.774], [2.275, 4.374, 19.15], [-0.593, 9.394, 19.113], [7.971, 4.388, 19.075], [5.109, 9.38, 19.13], [-0.495, 4.416, 21.078], [-3.335, 9.458, 21.053], [5.137, 4.288, 20.75], [2.21, 9.4, 20.929], [0.826, 6.848, 21.035], [3.718, 1.896, 21.033], [6.764, 6.958, 20.773], [9.384, 1.811, 20.954], [-1.934, 6.963, 21.105], [0.975, 1.867, 21.064], [3.582, 6.904, 20.744], [6.585, 1.864, 20.964]]}, "structure_relaxed_in_r2scan": {"lattice_angstrom": [[11.539, 0.0, 0.0], [-5.77, 9.993, 0.0], [7.104, -3.49, 37.771]], "species": ["La", "La", "La", "La", "Ir", "Ir", "Ir", "Ir", "La", "La", "La", "La", "Si", "Si", "Si", "Ir", "Si", "Ir", "Si", "Ir", "Si", "Ir", "Ir", "Ir", "Ir", "Ir", "Si", "Si", "Ir", "Ir", "Si", "Si", "Si", "Si", "Si", "Ir", "Si", "La", "La", "Ir", "Si", "Si", "Si", "Si", "Si", "Si", "Si", "Si", "Si", "Si", "Si", "Si", "Si", "Si", "Si", "Si", "Si", "Si", "Si", "Si", "Si", "Si", "Si", "Si", "Si", "Si", "Si", "Si", "Si", "Si", "Si", "Si", "Si", "Si", "Si", "Si", "Si", "Si", "Si", "Si", "Si", "Si", "Si", "Si", "Si", "Si", "Si", "Si", "Si", "Si", "Si", "Si", "Si", "Si", "Si", "Si", "Si", "Si", "Si", "Si", "Si", "Si", "Si", "Si", "Si", "Si", "Si", "Si", "Si", "Si", "Si", "Si", "Si", "Si", "Si", "Si", "Si", "Si", "Si", "Si", "Si", "Si", "Si", "Si", "Si", "Si", "Si", "Si", "Si", "Si", "Si", "Si", "Si", "Si", "Si", "Si", "Si", "Si", "Si", "Si", "Si", "Si", "Si", "Si", "Si", "Si", "Si", "Si", "Ir", "Si", "Si", "Ir", "Si", "Si", "Si", "Si", "Ir", "Ir", "Ir", "Ir", "Si", "Si", "Si", "Si", "Ir", "Si", "Ir", "Ir", "Ir", "Si", "Ir", "Ir", "Si", "Si", "Si", "Ir", "La", "La", "La", "La", "Ir", "Ir", "Ir", "Ir", "La", "La", "La", "La", "Ir", "Ir", "Ir", "Ir", "Ir", "Ir", "Ir", "Ir", "Ir", "Ir", "Ir", "Ir", "La", "La", "La", "La", "Ir", "Ir", "Ir", "Ir", "La", "La", "La", "La", "Ir", "Ir", "Ir", "Ir", "Ir", "Ir", "Ir", "Ir", "Ir", "Ir", "Ir", "Ir"], "cartesian_positions_angstrom": [[9.564, 3.048, -15.563], [1.116, 7.991, -15.55], [3.916, 3.02, -15.457], [6.566, 7.839, -15.327], [1.066, 1.386, -14.793], [-1.945, 6.58, -14.808], [6.623, 1.353, -14.696], [3.734, 5.903, -14.675], [-1.85, 9.749, -14.776], [0.711, 4.682, -14.031], [3.728, 9.961, -13.878], [6.888, 4.726, -13.796], [-0.624, 7.354, -13.04], [-4.455, 9.8, -13.104], [2.273, 2.227, -12.868], [1.853, 7.274, -12.786], [4.271, 7.003, -12.759], [0.741, 9.608, -12.651], [3.873, 4.349, -12.68], [4.635, 2.012, -12.515], [9.552, 2.958, -12.574], [-2.865, 8.094, -12.383], [7.351, 2.161, -12.174], [-0.05, 1.599, -12.029], [-1.92, 5.404, -12.076], [5.947, 8.297, -11.819], [-1.28, 9.678, -11.668], [2.69, 5.785, -11.045], [1.815, 3.664, -10.938], [5.189, 5.674, -10.987], [5.678, 3.344, -10.794], [2.182, 10.128, -10.787], [-0.489, 3.846, -10.863], [7.57, 6.648, -10.79], [8.08, 4.078, -10.843], [3.408, 8.052, -10.551], [4.903, 9.961, -10.412], [2.167, 0.554, -10.255], [-0.093, 7.162, -10.111], [9.408, 2.145, -10.151], [4.401, 6.641, -8.684], [2.073, 3.475, -8.532], [5.846, 3.423, -8.368], [2.511, 8.139, -8.384], [7.865, 0.481, -8.411], [-3.545, 6.734, -8.371], [-1.703, 3.566, -8.23], [4.154, 0.022, -8.204], [-5.665, 10.018, -8.133], [3.95, 4.562, -7.543], [7.8, 4.528, -7.498], [9.862, 1.362, -7.427], [5.918, 1.288, -7.423], [0.303, 4.624, -7.431], [6.054, 7.785, -7.456], [2.1, 1.226, -7.431], [-1.6, 7.832, -7.387], [0.765, 7.052, -7.21], [7.693, 4.442, -5.104], [5.77, 7.773, -5.104], [9.616, 1.11, -5.104], [0.0, 4.442, -5.104], [-1.923, 7.773, -5.104], [1.923, 1.11, -5.104], [3.846, 4.442, -5.104], [1.923, 7.773, -5.104], [5.77, 1.11, -5.104], [-1.923, 5.552, -4.318], [-3.846, 8.883, -4.318], [0.0, 2.221, -4.318], [1.923, 5.552, -4.318], [0.0, 8.883, -4.318], [3.846, 2.221, -4.318], [5.77, 5.552, -4.318], [3.846, 8.883, -4.318], [7.693, 2.221, -4.318], [-1.923, 5.552, -1.963], [-3.846, 8.883, -1.963], [0.0, 2.221, -1.963], [1.923, 5.552, -1.963], [0.0, 8.883, -1.963], [3.846, 2.221, -1.963], [5.77, 5.552, -1.963], [3.846, 8.883, -1.963], [7.693, 2.221, -1.963], [0.0, 6.662, -1.178], [-1.923, 9.993, -1.178], [1.923, 3.331, -1.178], [3.846, 6.662, -1.178], [1.923, 9.993, -1.178], [5.77, 3.331, -1.178], [-3.846, 6.662, -1.178], [0.0, 0.0, -1.178], [-1.923, 3.331, -1.178], [0.0, 6.662, 1.178], [-1.923, 9.993, 1.178], [1.923, 3.331, 1.178], [3.846, 6.662, 1.178], [1.923, 9.993, 1.178], [5.77, 3.331, 1.178], [-3.846, 6.662, 1.178], [5.77, 9.993, 1.178], [-1.923, 3.331, 1.178], [1.923, 7.773, 1.963], [5.77, 1.11, 1.963], [3.846, 4.442, 1.963], [5.77, 7.773, 1.963], [9.616, 1.11, 1.963], [7.693, 4.442, 1.963], [-1.923, 7.773, 1.963], [1.923, 1.11, 1.963], [0.0, 4.442, 1.963], [1.923, 7.773, 4.318], [5.77, 1.11, 4.318], [3.846, 4.442, 4.318], [5.77, 7.773, 4.318], [9.616, 1.11, 4.318], [7.693, 4.442, 4.318], [-1.923, 7.773, 4.318], [1.923, 1.11, 4.318], [0.0, 4.442, 4.318], [3.846, 8.883, 5.104], [7.693, 2.221, 5.104], [5.77, 5.552, 5.104], [-3.846, 8.883, 5.104], [0.0, 2.221, 5.104], [-1.923, 5.552, 5.104], [0.0, 8.883, 5.104], [3.846, 2.221, 5.104], [1.923, 5.552, 5.104], [7.754, 2.203, 7.42], [-3.873, 8.904, 7.422], [-1.954, 5.576, 7.415], [3.844, 2.194, 7.438], [0.041, 2.228, 7.41], [-0.0, 8.884, 7.485], [3.865, 8.954, 7.502], [1.861, 5.561, 7.596], [5.667, 5.502, 7.584], [-1.871, 3.364, 8.155], [7.658, 6.683, 8.151], [5.795, 3.203, 8.221], [-1.983, 9.985, 8.297], [3.786, 6.752, 8.327], [1.939, 3.275, 8.323], [7.681, 0.034, 8.358], [0.031, 0.077, 8.367], [-0.126, 6.675, 8.409], [6.466, 6.142, 10.098], [-0.427, 8.901, 10.257], [9.672, 0.802, 10.32], [-1.411, 3.327, 10.422], [5.875, 2.405, 10.465], [-4.109, 8.359, 10.514], [2.019, 2.296, 10.525], [4.038, 7.064, 10.67], [-2.457, 10.097, 10.67], [-1.125, 6.627, 10.677], [7.241, 0.252, 10.777], [0.479, 0.452, 10.804], [-3.017, 5.11, 10.78], [0.494, 5.019, 10.805], [8.138, 2.45, 11.26], [4.704, 4.852, 11.303], [3.977, 2.706, 11.802], [1.999, 7.845, 11.927], [2.46, 5.492, 11.976], [3.951, 9.091, 12.011], [6.813, 4.141, 12.174], [5.165, 0.597, 12.303], [0.737, 3.218, 12.396], [-3.709, 6.948, 12.396], [-1.872, 8.384, 12.435], [6.205, 8.727, 12.647], [-0.725, 1.281, 12.808], [9.441, 3.259, 13.067], [-0.627, 5.882, 13.807], [2.262, 1.076, 13.962], [4.981, 6.277, 14.004], [7.936, 0.917, 14.014], [-0.785, 9.361, 14.362], [2.09, 4.366, 14.468], [5.198, 9.629, 14.566], [7.842, 4.592, 14.601], [5.083, 2.861, 14.949], [2.148, 7.654, 15.066], [-3.508, 7.7, 15.218], [-0.65, 2.713, 15.5], [2.367, 2.758, 16.642], [-0.598, 7.68, 16.562], [7.809, 2.804, 16.609], [5.025, 7.832, 16.636], [3.667, 5.247, 16.565], [6.521, 0.256, 16.537], [-2.037, 5.3, 16.638], [0.885, 0.211, 16.704], [0.764, 5.288, 16.585], [3.683, 0.313, 16.602], [6.411, 5.235, 16.66], [9.283, 0.164, 16.647], [5.103, 2.769, 18.221], [2.16, 7.757, 18.273], [-0.653, 2.853, 18.636], [-3.431, 7.886, 18.352], [-0.641, 6.109, 18.836], [2.192, 1.207, 18.804], [5.159, 6.23, 18.731], [8.002, 1.198, 18.725], [2.243, 4.493, 19.162], [-0.601, 9.494, 19.061], [7.975, 4.53, 19.088], [5.07, 9.47, 19.118], [-0.557, 4.535, 21.05], [-3.394, 9.556, 20.972], [5.012, 4.413, 20.655], [2.133, 9.51, 20.845], [0.763, 6.985, 20.964], [3.678, 1.993, 20.929], [6.739, 7.135, 20.684], [9.296, 1.923, 20.926], [-2.02, 7.036, 20.99], [0.93, 1.996, 21.007], [3.507, 6.996, 20.72], [6.521, 2.007, 20.869]]}}], "notes_on_the_results": {"notes": ["in its cell the two crystals have mixed, so the interface isn't abrupt: the barrier there is that of the mixed layer found, and not of the contact's own crystal and face, and the interface energy includes the heat of that reaction, as far as this thin cell and short search let it go", "the search could add or remove atoms at the chemical potentials given, as if from a reservoir, and the interface energy includes what that gained; had the two crystals been their only source, with pure elements left over, the same cells would give −0.09 J/m², or less if those elements reacted in turn"]}, "run_times": ["structure search with the learned potential PET-MAD, 3 runs (180 to 224 atoms): 695 to 805 s each on 16 vCPUs (Intel Xeon).", "r²SCAN relaxation in our DFT code (224 atoms): 829 s on 16 vCPUs (AMD EPYC).", "r²SCAN single point in our DFT code (224 atoms): 771 s on 60 vCPUs (AMD EPYC)."]}